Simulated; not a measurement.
{"formula": "Ca2ZnAsP", "space_group": "Cmc2_1", "property": "vacancy", "of": {"defect": "As vacancy", "charge": 0}, "method": {"name": "r²SCAN supercell, relaxed in a fixed cell", "program": "dft", "known_error": "In 25 pure metals the vacancy's energy was 0.3 eV from the measured one on average and up to 1.1 eV off, and five vacancies other than O's in compounds with a gap were 0.2 to 1.1 eV too low; no alloy or metallic compound was checked, and of magnetic compounds only two oxides, whose O vacancies were 0.3 and 0.9 eV too high."}, "notes": ["It is in a supercell of 60 atoms that repeats every 12.2 Å.", "In the compound the chemical potential of As is at most its element's, and wherever it is lower, the vacancy costs less by as much.", "Only the neutral defect was calculated, though in a crystal with a gap a charged one may cost less.", "The remaining notes are on the crystal's structure and ground state.", "The gap in r²SCAN is typically 20 to 30% too narrow, by our tests."], "structure": {"cell": {"a": 4.108, "b": 15.558, "c": 7.16}, "sites": [["Ca", "4a", 0, 0.0335, 0], ["Ca", "4a", 0, 0.2079, 0.3452], ["Zn", "4a", 0, 0.4044, 0.1561], ["As", "4a", 0, 0.4347, 0.7932], ["P", "4a", 0, 0.169, 0.7381]], "relaxed_in": "r²SCAN", "starting_structure": "a calculated one from the Open Quantum Materials Database"}, "values": {"formation_energy_with_its_atom_put_in_its_element_eV": 3.54, "the_same_with_no_atom_moved_eV": 3.74, "element_as": "black As (space group Cmce, not its usual form)", "change_of_net_moment_muB": 1.0}, "ground_state": {"method": "r²SCAN", "program": "dft", "energy_above_hull_meV_per_atom": 0, "magnetic_order": "none"}, "notes_on_the_results": {"notes": ["Relaxing moves the nearest atoms: 2 Zn by 0.02 to 0.18 Å inwards; 6 Ca by between 0.10 Å inwards and 0.10 Å outwards.", "The crystal's gap in r²SCAN is 1.20 eV, and the vacancy leaves 1.0 electrons in it, about 0.7 eV above the valence band.", "A learned potential (PET-OMat) gave DFT its first guess, and found no other low minimum by pushing the atoms around this vacancy."]}, "run_times": {"this_property": ["The learned potential PET-OMat, relaxations of a supercell with a vacancy (59 atoms, 1 defect position): 50 s on 16 vCPUs (AMD EPYC).", "r²SCAN relaxation in a fixed cell, 3 runs (4 k-points): from 40 s (60 atoms, 4 steps) to 69 s (59 atoms, spin-polarised, 5 steps) on 16 vCPUs (Intel Xeon), summing to 2.6 min.", "r²SCAN single point, 4 runs (59 atoms, spin-polarised): from 38 s (4 k-points) to 1.8 min (16 k-points) on 16 vCPUs (Intel Xeon), summing to 4.2 min.", "r²SCAN single point, 2 runs (10 atoms): 14 s (24 k-points) and 25 s (96 k-points) on 4 vCPUs (Intel Xeon).", "Together these used 2.1 vCPU-hours.", "Its runs, timed or not, include those on the perfect crystal, but not any shared ones behind its element's energy."]}}